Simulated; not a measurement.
{"formula": "Ba4Bi3F17", "space_group": "P1", "property": "surface energy and band edges", "of": {"face": "(1 1 1)", "terminations": ["3 F, with 3 F at 0.11 Å, 3 F at 0.25 Å and Ba at 0.63 Å beneath it as cut", "F, with 3 F at 0.76 Å and 4 F at 0.89 Å beneath it as cut"]}, "method": {"name": "r²SCAN on a slab", "program": "dft"}, "notes": ["The slab's two sides differ, so its energy and stress are their means, and any pair of numbers is in the order of the terminations.", "The slab is bare and stoichiometric. A learned potential (PET-OMat) chose its cut.", "The values leave out spin–orbit coupling.", "The remaining notes are on the crystal's structure and ground state.", "Without spin–orbit coupling, the gap in r²SCAN of a compound of Pb, Bi or Po can be far wider than the real one, as it is in PbTe and Bi₂Te₃.", "With spin–orbit coupling a gap in r²SCAN is usually too narrow, so it needn't be nearer the real one than the gap without."], "caution": "Some of these results are doubtful; see the notes after them.", "structure": {"cell": {"a": 9.43, "b": 9.477, "c": 9.53, "alpha": 72.69, "beta": 72.76, "gamma": 72.93}, "sites": [["Ba", "1a", 0, 0, 0], ["Ba", "1a", 0.0394, 0.6259, 0.791], ["Ba", "1a", 0.1968, 0.9508, 0.3683], ["Ba", "1a", 0.2467, 0.5773, 0.1722], ["Ba", "1a", 0.3677, 0.2018, 0.9396], ["Ba", "1a", 0.4191, 0.8372, 0.7455], ["Ba", "1a", 0.5709, 0.1577, 0.3276], ["Ba", "1a", 0.6165, 0.7824, 0.1115], ["Bi", "1a", 0.1219, 0.2722, 0.5979], ["Bi", "1a", 0.4618, 0.5055, 0.5209], ["Bi", "1a", 0.6911, 0.425, 0.8978], ["Bi", "1a", 0.7808, 0.0663, 0.671], ["Bi", "1a", 0.8422, 0.7349, 0.4421], ["Bi", "1a", 0.9254, 0.3511, 0.2187], ["F", "1a", 0.0396, 0.0467, 0.6725], ["F", "1a", 0.0479, 0.8139, 0.2694], ["F", "1a", 0.0506, 0.5437, 0.5105], ["F", "1a", 0.0977, 0.1521, 0.1317], ["F", "1a", 0.1226, 0.2832, 0.3431], ["F", "1a", 0.1315, 0.4352, 0.0371], ["F", "1a", 0.171, 0.7472, 0.9208], ["F", "1a", 0.2314, 0.1038, 0.7955], ["F", "1a", 0.2624, 0.4039, 0.7012], ["F", "1a", 0.288, 0.7154, 0.6022], ["F", "1a", 0.3127, 0.8894, 0.0546], ["F", "1a", 0.3294, 0.0623, 0.5109], ["F", "1a", 0.3506, 0.3845, 0.413], ["F", "1a", 0.3827, 0.6791, 0.3189], ["F", "1a", 0.4477, 0.0321, 0.1936], ["F", "1a", 0.4831, 0.346, 0.0776], ["F", "1a", 0.5055, 0.4837, 0.7663], ["F", "1a", 0.5211, 0.6265, 0.9786], ["F", "1a", 0.5655, 0.2349, 0.6089], ["F", "1a", 0.573, 0.9713, 0.8394], ["F", "1a", 0.6019, 0.6942, 0.4552], ["F", "1a", 0.6511, 0.4371, 0.3142], ["F", "1a", 0.6645, 0.9348, 0.5453], ["F", "1a", 0.7065, 0.174, 0.8752], ["F", "1a", 0.7568, 0.6334, 0.7144], ["F", "1a", 0.7626, 0.9102, 0.233], ["F", "1a", 0.7983, 0.244, 0.1051], ["F", "1a", 0.8152, 0.535, 0.0157], ["F", "1a", 0.8529, 0.8692, 0.8865], ["F", "1a", 0.8638, 0.3084, 0.5902], ["F", "1a", 0.8667, 0.1338, 0.3947], ["F", "1a", 0.914, 0.5937, 0.2555], ["F", "1a", 0.9549, 0.8435, 0.5646], ["F", "1a", 0.9722, 0.3331, 0.8182]], "relaxed_in": "r²SCAN", "starting_structure": "a calculated one from the Materials Project", "slab": {"atoms": 144, "thickness_A": 20.7, "surface_cell": {"a": 11.24, "b": 11.25, "gamma": 60.1}}}, "values": {"mean_surface_energy_J_per_m2": null, "ionisation_energy_eV": null, "electron_affinity_eV": null}, "ground_state": {"method": "r²SCAN", "program": "dft", "energy_above_hull_meV_per_atom": 0, "magnetic_order": "none"}, "notes_on_the_results": {"notes": ["As cut, the slab has an electric field inside, from a polar cut or from charge that passes between its sides, and it wasn't relaxed. Another termination of this face needn't have one. Such a field tilts a slab's levels, and makes its energy depend on its thickness. So its figures are unreliable, and none is given as a value.", "The cut breaks 13.7 Ba–F (2.63 to 3.03 Å) and 5.5 Bi–F (2.35 to 2.60 Å) bonds per nm², besides 3.6 F–F (2.82 to 2.88 Å) contacts, for the two new faces together.", "The remaining notes are on the crystal's structure and ground state.", "The ground state's band edges weren't searched for again with spin–orbit coupling, so its gap with that may be too wide."], "on_the_method": {"known_error": "None applies, since it gives no value."}}, "run_times": {"this_property": ["The learned potential PET-OMat, first guess at the structure, which DFT may not use (48 atoms): 12 s on 4 vCPUs (AMD EPYC).", "The learned potential PET-OMat, screening and relaxations of candidate slabs, 8 runs: from 11 s (at most 128 atoms) to 7.2 min (at most 200 atoms, 6 faces) on 16 vCPUs, summing to 25 min.", "r²SCAN single point, 22 runs: from 16 s (48 atoms, 3×3×3 k-mesh) to 20 min (144 atoms, 36 k-points, cell with vacuum) on 16 vCPUs, summing to 93 min.", "r²SCAN single point, 2 runs (240 atoms, 16 k-points, cell with vacuum): 15 to 22 min each on 32 vCPUs (Intel Xeon).", "r²SCAN single point with band energies, 2 runs (48 atoms, bands at 1 k-point): 15 s (8 k-points) and 24 s (12 k-points) on 16 vCPUs (Intel Xeon).", "HSE06 single point with band energies (48 atoms, 8 k-points, bands at 1 k-point): 40 s on 32 vCPUs (Intel Xeon).", "Together these used 51 vCPU-hours.", "These runs were for 10 cuts of its faces together."]}}